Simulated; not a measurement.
{"formula": "Hf2Fe2RhIrAl2", "space_group": "P-4m2", "property": "relaxed structure and formation energy", "method": {"name": "r²SCAN", "program": "dft", "known_error": "On alloys and other crystals with few anions or none in our tests, it missed measured formation enthalpies by 0.05 eV per atom and volumes by 1.5% on average. Its competing phases and elements may have used any of our builds. Put on one zero, their energies agreed within 0.13 meV per atom in nine of ten, but about one magnetic run in fifty ended in another state."}, "notes": ["A learned potential took the relaxation's first steps, and DFT finished it. No distortion of lower symmetry was looked for, except any that an order of spins or orbitals brings, so the crystal may be unstable against one.", "The values with spin–orbit coupling rest on a further run, with no atom moved. All the others leave it out.", "The hull is built from a list of measured and predicted phases of these elements, in the same method. Most of those were relaxed by a learned potential and then loosely by DFT, which in a few left the potential's cell as it was.", "In our tests the cohesive energies of 22 transition metals missed by 0.4 eV per atom on average, and a compound carries its elements' errors in proportion.", "A label such as Fe1 counts that element's sites, in the structure's order.", "Our list of phases has no other structure of this formula, so none was compared.", "r²SCAN puts the magnetic metals Cr, Fe and Co too low in energy beside many of their compounds, so one that has been made can seem unstable, most of all where that element is among its competing phases. In our tests, the formation energies of CoSb, Co₂P, Zr₂Co, HfCo₂, FeGe, FeSi and Cr₃Si lay about 0.1 to 0.2 eV per atom above measured ones, but those of Pt's alloys with Cr or Fe (CrPt₃, FePt, FePt₃ and Fe₃Pt) lay about as far below.", "In an intermetallic compound, boride, carbide or silicide of a transition metal, the gap in r²SCAN can be too wide as well as too narrow."], "caution": "Some of these results are doubtful; see the notes after them.", "structure": {"cell": {"a": 4.337, "c": 6.134}, "sites": [["Hf", "2g", 0, 0.5, 0.2477], ["Fe", "1a", 0, 0, 0], ["Fe", "1c", 0.5, 0.5, 0.5], ["Rh", "1b", 0.5, 0.5, 0], ["Ir", "1d", 0, 0, 0.5], ["Al", "2g", 0, 0.5, 0.749]], "relaxed_in": "r²SCAN", "before_relaxation": {"source": "a calculated one from the Open Quantum Materials Database", "space_group": "P-4m2", "cell": {"a": 4.357, "c": 6.162}, "sites": [["Hf", "2g", 0, 0.5, 0.2485], ["Fe", "1a", 0, 0, 0], ["Fe", "1c", 0.5, 0.5, 0.5], ["Rh", "1b", 0.5, 0.5, 0], ["Ir", "1d", 0, 0, 0.5], ["Al", "2g", 0, 0.5, 0.7502]]}}, "values": {"formation_energy_eV_per_atom": -0.69, "energy_above_hull_meV_per_atom": 79, "cohesive_energy_eV_per_atom": 5.92, "band_gap_eV": 0.28, "gap_is_direct": false, "least_direct_gap_eV": 0.3, "density_g_per_cm3": 11.77, "volume_Å3_per_atom": 14.43, "magnetic_order": "none", "formation_energy_with_spin_orbit_eV_per_atom": -0.694, "band_gap_with_spin_orbit_eV": 0.24, "least_direct_gap_with_spin_orbit_eV": 0.26, "dimensions_of_bonding": 3, "is_polar": false, "nearest_neighbours_Å": {"Fe–Al": 2.65, "Hf–Fe": 2.65, "Hf–Rh": 2.65, "Ir–Al": 2.65}, "neighbours": {"Hf": "4 Fe (2 at 2.65 and 2 at 2.66 Å), 2 Rh at 2.65 Å, 2 Ir at 2.66 Å and 6 Al (1 at 3.06, 4 at 3.07 and 1 at 3.08 Å)", "Fe1": "4 Hf at 2.65 Å, 4 Al at 2.66 Å, 4 Rh at 3.07 Å and 2 Ir at 3.07 Å", "Fe2": "4 Al at 2.65 Å, 4 Hf at 2.66 Å, 4 Ir at 3.07 Å and 2 Rh at 3.07 Å", "Rh": "4 Hf at 2.65 Å, 4 Al at 2.66 Å and 6 Fe at 3.07 Å", "Ir": "4 Al at 2.65 Å, 4 Hf at 2.66 Å and 6 Fe at 3.07 Å", "Al": "4 Fe (2 at 2.65 and 2 at 2.66 Å), 2 Ir at 2.65 Å, 2 Rh at 2.66 Å and 6 Hf (1 at 3.06, 4 at 3.07 and 1 at 3.08 Å)"}, "lowest_mixture_of_other_formulas": [{"formula": "HfFe2", "space_group": "Fd-3m", "share_of_atoms": 0.375, "formation_energy_eV_per_atom": -0.256, "structure_is_from": "the Materials Project"}, {"formula": "HfIrAl", "space_group": "Pnma", "share_of_atoms": 0.375, "formation_energy_eV_per_atom": -1.016, "structure_is_from": "OQMD"}, {"formula": "RhAl", "space_group": "Pm-3m", "share_of_atoms": 0.25, "formation_energy_eV_per_atom": -1.167, "structure_is_from": "the Materials Project"}], "energy_above_that_mixture_meV_per_atom": 79}, "notes_on_the_results": {"notes": ["With a gap as narrow as this crystal's, r²SCAN can put the wrong valley lowest, as it does in Ge.", "The formation energy is relative to hcp Hf, ferromagnetic bcc Fe, fcc Rh, fcc Ir and fcc Al.", "No lower state came from starting with parallel or opposed spins.", "The band gap is indirect, from Γ to Z. The least direct gap lies at Γ.", "Spin–orbit coupling changes the gap by at most a third, and on average narrows the direct gaps by under a third of the least one, so the bands are taken not to be inverted by it."]}, "run_times": {"relaxation_and_ground_state": ["The learned potential PET-OMat, first guess at the structure, which DFT may not use (8 atoms): 9 s on 4 vCPUs (AMD EPYC).", "r²SCAN single point, 7 runs (8 atoms): from 7 s (96 k-points, light settings) to 70 s (720 k-points, spin-polarised) on 4 vCPUs (Intel Xeon), summing to 3.1 min.", "r²SCAN single point, 2 runs (16 atoms, 128 k-points, spin-polarised, light settings): 13 to 22 s each on 16 vCPUs (AMD EPYC).", "r²SCAN relaxation (8 atoms, 150 k-points, 4 steps): 12 s on 4 vCPUs (Intel Xeon).", "r²SCAN relaxation, 5 runs (spin-polarised): from 34 s (8 atoms, 256 k-points, 7 steps) to 82 s (8 atoms, 720 k-points, 6 steps) on 16 vCPUs, summing to 4.8 min.", "r²SCAN single point, 3 runs (8 atoms, spin-polarised, light settings): from 28 s (96 k-points) to 72 s (256 k-points) on 4 vCPUs (Intel Xeon), summing to 2.5 min.", "r²SCAN single point (16 atoms, 128 k-points, spin-polarised, light settings): 2.0 min on 16 vCPUs (Intel Xeon).", "r²SCAN single point with band energies, 3 runs (8 atoms, 245 k-points): from 8 s (bands at 9 k-points) to 12 s (bands at 101 k-points) on 4 vCPUs (Intel Xeon), summing to 29 s.", "r²SCAN+SOC single point with band energies (8 atoms, 96 k-points, bands at 10 k-points): 22 s on 4 vCPUs (Intel Xeon).", "r²SCAN+SOC single point with band energies (8 atoms, 96 k-points, with a search for the band edges over many further k-points): 10 s on 16 vCPUs (AMD EPYC).", "Together these used 2.4 vCPU-hours."]}}